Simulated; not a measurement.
{"property": "adsorption energy", "adsorbate": "InMe3", "adsorbate_name": "trimethylindium", "adsorbate_formula": "C3H9In", "surface": "bare TiN(100)", "series": ["Adsorption of the compounds MMe3 on bare TiN(100), changing the central atom M", "Adsorption of InMe3 on the bare (100) faces of cubic nitrides and carbides, changing the compound", "Adsorption of InMe3 on the metals, nitrides and oxides that meet in selective deposition, changing the surface"], "definition": "The energy of the slab with one adsorbate, less those of the relaxed clean slab and the free adsorbate, so that a negative one means binding. It has no zero-point, thermal or spin–orbit term.", "method": "Plane-wave PAW DFT, with a dipole correction and Gaussian smearing of 0.2 eV, extrapolated to none. r²SCAN+rVV10 relaxed the slabs at a cutoff of 570 eV with a shifted 2×2 mesh, and their energies are single points with a Γ-centred 3×3 mesh. rev-vdW-DF2 and vdW-DF2 each relaxed the lowest structure and its references again, with no search of its own (so a looser form may be lower in it) and with the slab scaled to its own lattice, at 510 eV (570 for vdW-DF2). The free adsorbate is in a box, at Γ with 0.01 eV of smearing, relaxed from a conformer that the learned potential OrbMol chose. The DFT code's cutoffs are the middle of a smooth edge, and its single points have its search for lower electronic states. The slab's runs have no spin.", "slab": "The slab was cut from the bulk crystal, with 4 atomic layers. The lowest 2 are held at the bulk's places. Its cell has 52 Ti and 52 N, and one adsorbate on one side, which is 0.86 per nm².", "search": "The learned potential PET-MAD with D3 and another learned potential proposed poses from 240 starts and 48 further moves. DFT took a few steps in 10 trials, and went on to relax 5. The search was for the whole molecule, and didn't look for its reactions, whose products may lie much lower. Starts were put in contact, so a barrier may lie between the gas and a structure here.", "known_errors": "Against 5 measured energies of small molecules on RuO₂, IrO₂ and TiN, r²SCAN+rVV10 failed our check. It missed them by 0.47 eV on average (41% of their mean), mostly binding too strongly. The other methods' errors in the energies were 31% in rev-vdW-DF2, 17% in vdW-DF2 and 36% in RPBE. None of those adsorbates had In. Against the RPA on its own structures, on Cu, Ru, Mo and TiN, r²SCAN+rVV10 bound molecules more strongly by 0.42 eV on average (44%, in 38 cases), and atoms and radicals by 0.45 eV (12%, in 17). rev-vdW-DF2 did so by 21% and 13%. In 70 random cases, two searches that were at least as thorough as this one differed by over 0.05 eV in five (by up to 1.2 eV, or about 50%), and in a sixth only one of them found a minimum with the molecule whole. So a lower structure is missed in a few per cent or more. In 25 cases, 1.3 to 2 times the area moved the energy by 0.02 eV on average (1%), and 0.19 at most. On ten metallic faces two more held layers moved CO's and O's energies by 0.06 eV on average (2%), and by 0.13 at most. ", "adsorption_energy_eV": {"r²SCAN+rVV10": -1.48, "rev-vdW-DF2": -1.14, "vdW-DF2": -0.84}, "agreement": "The 3 functionals agree on the sign. They span 0.64 eV, or 43% of r²SCAN+rVV10's value.", "log10_of_the_desorption_rate_per_s": {"about": "Only an estimate, which takes the binding energy for the barrier. Its prefactor of 1e16 per second is assumed, and could be off by two or three powers of ten. Each 0.1 eV of error in the energy is about another, and r²SCAN+rVV10 mostly binds too strongly, so the true rate is probably higher, and may lie outside the range. A reaction may come first.", "150 °C": {"r²SCAN+rVV10": -2, "range_over_the_functionals": [-2, 6]}, "300 °C": {"r²SCAN+rVV10": 3, "range_over_the_functionals": [3, 9]}}, "in_r²SCAN+rVV10": {"geometry": {"about": "A bond here is a distance within 0.4 Å of the sum of two covalent radii, or 0.3 Å with H.", "binding": "Its In is bonded to 1 N of the surface.", "bonds_to_the_surface": {"adsorbate In (which had bonds to 3 C) to surface N (which had bonds to 5 Ti)": {"ang": [2.33], "bond_index_ICOBI": [0.42]}}, "height_of_its_lowest_In_over_the_outermost_N_and_Ti_ang": 2.44, "its_most_changed_bonds_free_and_adsorbed_ang": {"In–C": [[2.169, 2.216], [2.169, 2.196], [2.169, 2.193]]}, "angles_free_and_adsorbed_deg": {"at its bonded In": [[119.3, 120.0, 120.7], [108.8, 112.5, 124.5]]}, "largest_move_in_the_slab_but_for_H_ang": {"Ti": 0.08}, "shortest_distance_to_its_periodic_images_ang": 5.5}, "parts_of_the_energy_eV": {"straining_the_slab": 0.11, "straining_the_adsorbate": 0.3, "between_its_periodic_images_without_the_slab": 0.0, "joining_the_two_in_those_shapes": -1.89}, "rVV10's_term_within_the_whole_eV": -0.54, "bader_charges_e": {"net_on_the_adsorbate's_atoms": -0.14, "at_its_closest_bonds_before_and_after": {"adsorbate In (which had bonds to 3 C)": [1.23, 1.24], "surface N (which had bonds to 5 Ti)": [-1.78, -1.82]}}, "dipole_of_the_free_adsorbate_debye": 0.01, "work_function_clean_and_covered_eV": [2.78, 2.96], "d_band_centre_of_the_clean_site_from_the_fermi_level_eV": {"Ti": 0.83}, "structure": {"about": "In Å, from the slab's nearest atom, with z along the outward normal.", "cell_ang": [[10.77, 0.0, 0.0], [0.0, 10.77, 0.0], [0.0, 0.0, 27.0]], "adsorbate": ["In -0.27 -0.03 2.32", "C 1.05 -1.69 2.89", "H 0.86 -2.62 2.34", "H 0.82 -1.91 3.94", "H 2.11 -1.45 2.80", "C 0.09 2.08 2.82", "H 1.15 2.33 2.81", "H -0.29 2.20 3.83", "H -0.44 2.82 2.21", "C -2.37 -0.64 2.67", "H -3.21 -0.36 2.03", "H -2.41 -1.72 2.83", "H -2.56 -0.14 3.62"], "nearest_atoms_of_the_slab": ["N 0.00 0.00 0.00", "N -4.17 -0.83 -0.08", "Ti -2.13 -0.42 -0.15", "Ti -0.42 2.12 -0.17", "Ti 0.42 -2.11 -0.18", "N -0.84 4.15 -0.05", "N 0.83 -4.14 -0.04", "N 2.49 -1.66 -0.08", "N 1.66 2.49 -0.07", "N -2.50 1.67 -0.05", "N -1.67 -2.50 -0.06", "Ti -4.58 1.25 -0.21", "Ti 1.24 4.57 -0.20", "Ti -3.74 -2.91 -0.20", "Ti 2.90 -3.73 -0.20", "Ti 2.10 0.42 -0.21", "Ti -2.91 3.73 -0.20", "Ti -1.25 -4.56 -0.20", "Ti -6.21 -1.25 -0.21"]}}, "as_the_other_functionals_relaxed_it": {"rev-vdW-DF2": {"lattice_longer_by_percent": 0.1, "bond_from_its_In_to_N_ang": 2.38}, "vdW-DF2": {"lattice_longer_by_percent": 2.5, "binding": "Its In is near enough to the surface's Ti for a long or partial bond.", "distance_from_its_In_to_Ti_ang": 3.39}}, "orbital_levels_from_the_vacuum_eV": {"about": "An empty level within 1.2 eV of the vacuum is left out.", "r²SCAN+rVV10": {"free_adsorbate": {"highest_filled": -6.04, "lowest_empty": -1.29}}}, "runs_below": "They are those on the slab with its adsorbate, and any that ran out of memory. The references' had like inputs, and are left out with their warnings. The first steps were stopped after six on purpose, which the DFT code can call a failure.", "run_times": ["relaxations with a learned potential, and not DFT (117 atoms): 35 s on one shared H100.", "search for poses with the learned potential PET-MAD-S 1.6.0 and D3 (117 atoms): 1,316 s on 16 vCPUs (AMD EPYC).", "r²SCAN+rVV10 first steps from several poses in the DFT code, 3 runs (117 atoms): 411 to 1,034 s each on 8 vCPUs (AMD EPYC).", "r²SCAN+rVV10 relaxation, 4 runs (117 atoms): 128 to 979 s each on 8 vCPUs (AMD EPYC, Intel Xeon).", "r²SCAN+rVV10 single point, 2 runs (117 atoms): 275 to 465 s each on 16 vCPUs (AMD EPYC).", "run in the DFT code that needed more memory: 362 s on 8 vCPUs (AMD EPYC).", "rev-vdW-DF2 relaxation (117 atoms): 543 s on 8 vCPUs (AMD EPYC).", "rev-vdW-DF2 single point (117 atoms): 62 s on 16 vCPUs (AMD EPYC).", "vdW-DF2 relaxation (117 atoms): 196 s on 8 vCPUs (AMD EPYC).", "vdW-DF2 single point (117 atoms): 63 s on 16 vCPUs (AMD EPYC)."]}